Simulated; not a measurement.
{"material": "amorphous SiO₂/largely crystalline HfO₂ with an oxide layer of C, at 10.9×10¹⁴ cations/cm²", "family": "thinner and thicker dipole layers between amorphous silica and largely crystalline hafnia", "design": {"dopant": "C", "codopant": null, "share": 50, "cations": 12}, "added_cations_1e14_per_cm2": {"C": 10.88}, "method": "Learned potentials made this structure. NEP89 quenched the two films, and PET-MAD relaxed them, and then, with every mass set to 25 u, melted the middle of the stack at 5000 K, held it at 3200 K for 4.5 ps, cooled it to 1400 K in 9 ps and then to 100 K, and relaxed it. r²SCAN at 500 eV (PAW, Γ point, dipole correction) then relaxed it for up to 12 steps, towards 0.12 eV/Å. Atoms tagged 0 stayed where the potentials put them, and those tagged 2 moved as one body. The undoped stacks' and crystalline oxides' values were calculated beforehand in the DFT code, with the same PAW files. A threshold shift is the vacuum step of a blank, which is the same stack with a layer of HfO₂, less this stack's. In trials with C alone, at eight cations a cell, no chain of bonds joined the silica to the hafnia in 12 of 16 cells. The shift of such a cell is that of two separate faces with the oxide between them, and not of a bonded gate stack. About half of the carbon was free CO₂. The blank's layer has as many cations as this one. What HSE06 adds to the blank is taken from a blank with eight. No cell was tested for whether bonds still join the silica to the hafnia.", "check_against_measurements": "At this dose the method failed its check. With La, Al and Y, mean shifts from the blank were 0.37 V off, where predicting no shift gives 0.29, though the three came out in the measured order. From the stack with no layer, which wasn't the check's zero, they were 0.20 V off. The measured values were interpolated or scaled from other doses, and the other elements and quantities are unchecked at this one. No measured shift was compared for C.", "limits": "There is no silicon channel, gate metal or fixed charge, and the layer was put at the interface by hand. The potentials have no explicit long-range electrostatics. PET-MAD's energies favour large dipoles more than r²SCAN's do, so it probably exaggerates differences between layers. The slab's free faces can set its gap. The melt's height is fixed by an assumed volume for each oxide, which the added thickness mostly repeats.", "note": "This is one small glass. Its step scatters from glass to glass by 0.6 to 1.2 V, depending on the layer, so only the mean of many is a prediction. A state's shares are as the DFT code divides it among the atoms, and another division would give other shares.", "zero_of_the_shifts": "The blank only adds HfO₂ to HfO₂, which should shift nothing, yet its vacuum step lies 0.41 ± 0.05 V from that of the stack with no layer, for an unknown cause. So the zero of these shifts is unsure by about that much, and those from the blank were mostly more negative than the measured ones.", "r2SCAN": {"vacuum_step_hafnia_less_silica_eV": -0.242, "slab_gap_eV": 4.43, "highest_filled_state_shares": {"O": 0.95, "Si": 0.0, "Hf": 0.04, "C": 0.01}, "lowest_empty_state_shares": {"O": 0.71, "Si": 0.26, "Hf": 0.0, "C": 0.03}, "threshold_shift_V": -1.472, "largest_force_left_eV_per_angstrom": 1.606, "dopants": {"C": {"effective_coordination_number": 2.07, "oxygen_bond_angstrom": 1.172, "share_of_its_oxygens_on_Si": 0.0, "share_of_its_oxygens_on_Hf": 0.24}}, "Si_O_Si_bridges": 48, "oxygens_on_one_Si": 0, "O_O_bonds": 0}, "structure_from_the_learned_potentials": {"cell_angstrom": [10.5, 10.5, 32.0], "elements": "O Si Si O O Si Si O O Si O O O O O O Si Si O O O O O Si O O O O O Si O O Si Si Si O O O O O Si O Si O O Si O Si O O O O O O Si Si Si O Si O Si O O O O O Si Si Si O O O O O O O Hf O O Hf Hf O Hf O Hf O O Hf O O O Hf O O Hf O Hf O O Hf O O O O Hf O O O Hf Hf O O O Hf O Hf O Hf O O O Hf O Hf O Hf O O O Hf O O Hf O O Hf O Hf O O O Hf O O O O O O O O C C C O O O C O O C O C O O C O O C O O C O O C C C O O O O", "tags": "011101101001001000001100111100000101100011010011010001100011010011011000122121121211212112122221111211222212211222212111211221121211122122112122111111111111111111111111111111111111", "positions_angstrom": [[3.617, 1.126, 7.28], [0.251, 0.862, 11.42], [7.929, 0.686, 11.764], [7.97, 0.759, 10.132], [2.63, 7.328, 5.453], [7.048, 5.639, 11.52], [3.092, 1.417, 11.353], [6.095, 4.151, 5.69], [7.272, 6.907, 12.568], [1.507, 3.139, 6.076], [9.418, 0.23, 5.907], [2.293, 8.529, 9.886], [2.141, 4.634, 5.837], [0.182, 6.115, 5.899], [6.086, 2.858, 10.044], [10.441, 2.784, 5.743], [6.279, 2.517, 5.88], [1.749, 6.162, 6.229], [7.219, 9.412, 6.758], [8.988, 1.961, 7.83], [3.437, 10.354, 11.621], [9.405, 1.171, 12.285], [2.459, 2.173, 5.179], [8.832, 9.543, 6.859], [6.369, 4.298, 12.17], [4.56, 8.129, 11.106], [8.42, 7.95, 10.484], [2.048, 8.135, 12.358], [9.32, 8.074, 6.463], [2.61, 7.685, 8.548], [4.846, 8.746, 6.22], [6.202, 2.205, 7.479], [6.778, 5.261, 6.68], [8.214, 8.172, 12.104], [9.443, 6.507, 6.835], [10.485, 1.35, 9.89], [6.761, 1.67, 12.288], [1.699, 2.822, 7.67], [9.465, 6.393, 8.466], [7.808, 2.2, 5.428], [0.5, 8.199, 11.816], [6.024, 6.151, 10.377], [3.26, 8.761, 5.996], [3.548, 5.695, 19.63], [5.09, 1.649, 5.163], [9.194, 1.832, 6.205], [2.928, 1.617, 9.762], [3.098, 8.812, 11.281], [9.324, 9.931, 8.358], [8.509, 5.395, 10.783], [3.969, 6.852, 8.862], [2.619, 8.9, 7.474], [6.53, 4.688, 8.18], [0.386, 9.748, 11.321], [5.834, 2.832, 11.636], [3.077, 2.262, 8.307], [6.088, 8.315, 7.126], [6.265, 6.781, 6.636], [9.309, 6.638, 10.048], [1.585, 1.615, 11.983], [3.602, 1.123, 5.649], [4.262, 2.418, 11.912], [8.343, 5.433, 6.336], [1.749, 6.509, 7.836], [7.623, 9.665, 12.298], [9.701, 8.032, 12.819], [5.746, 3.326, 8.557], [9.177, 0.897, 9.046], [5.183, 7.377, 9.797], [5.972, 8.356, 8.758], [3.092, 10.142, 5.146], [4.138, 3.494, 8.407], [8.626, 9.64, 19.068], [0.296, 7.928, 24.83], [0.345, 9.679, 26.785], [9.91, 4.208, 13.531], [1.711, 9.678, 25.31], [4.181, 9.685, 23.055], [6.699, 9.662, 23.167], [6.959, 2.671, 25.329], [0.04, 7.923, 22.713], [5.548, 0.926, 24.84], [8.014, 2.675, 21.538], [4.16, 2.699, 22.924], [9.551, 4.422, 26.421], [1.409, 7.999, 21.188], [8.403, 9.675, 26.851], [0.122, 4.439, 22.676], [1.65, 4.442, 21.298], [8.071, 4.421, 25.042], [9.156, 0.931, 21.177], [6.959, 6.172, 25.328], [3.146, 9.676, 26.845], [8.405, 6.175, 26.85], [1.71, 2.677, 25.308], [9.407, 9.684, 22.993], [5.31, 7.916, 22.668], [4.234, 3.901, 20.763], [9.43, 6.157, 22.988], [6.963, 9.673, 25.324], [1.435, 9.675, 23.191], [6.701, 0.913, 21.25], [5.589, 2.671, 26.801], [5.544, 4.42, 24.842], [1.709, 6.178, 25.31], [2.825, 7.928, 25.026], [9.239, 4.415, 21.144], [8.074, 7.923, 25.037], [9.549, 7.924, 26.42], [5.374, 4.376, 22.677], [6.691, 6.171, 23.179], [5.545, 7.917, 24.842], [8.404, 2.671, 26.854], [9.552, 0.924, 26.419], [5.59, 6.169, 26.801], [2.736, 9.706, 21.633], [0.294, 4.426, 24.829], [5.313, 0.919, 22.693], [0.443, 1.637, 17.965], [9.529, 10.406, 15.204], [0.347, 2.677, 26.786], [2.694, 2.578, 21.506], [6.717, 2.673, 23.163], [4.292, 4.425, 26.423], [5.589, 9.673, 26.792], [2.646, 6.36, 21.373], [1.444, 6.236, 23.139], [2.828, 0.925, 25.024], [1.421, 0.9, 21.219], [4.293, 7.924, 26.423], [4.192, 6.06, 22.652], [6.774, 4.447, 21.256], [0.032, 0.931, 22.705], [2.824, 4.43, 25.027], [0.345, 6.175, 26.787], [7.972, 9.678, 21.552], [0.299, 0.931, 24.829], [4.294, 0.924, 26.421], [3.898, 0.858, 21.158], [1.452, 2.643, 23.15], [8.076, 0.924, 25.034], [8.005, 6.178, 21.556], [3.147, 2.676, 26.837], [3.147, 6.178, 26.842], [5.441, 8.764, 14.436], [8.489, 4.772, 17.418], [9.03, 8.346, 16.142], [5.668, 10.088, 18.461], [3.48, 0.251, 18.084], [0.303, 9.017, 18.573], [4.576, 10.425, 18.269], [4.943, 7.754, 14.162], [9.722, 9.315, 18.828], [7.028, 1.866, 17.1], [4.045, 7.682, 17.206], [3.89, 8.077, 21.155], [5.161, 7.381, 17.299], [6.702, 7.924, 21.239], [1.59, 4.913, 13.166], [9.281, 9.371, 15.657], [9.158, 7.93, 21.199], [1.308, 2.128, 18.542], [4.968, 4.261, 18.659], [6.517, 4.885, 15.285], [8.298, 5.488, 18.294], [7.812, 2.569, 19.16], [6.283, 7.108, 17.353], [4.285, 4.624, 19.587], [4.435, 6.743, 13.91], [8.131, 6.215, 19.191], [1.292, 7.143, 15.909], [2.174, 2.642, 19.127], [0.991, 6.089, 16.29], [0.503, 4.552, 13.35], [7.399, 2.213, 18.13], [5.487, 4.355, 15.219], [1.567, 8.203, 15.529], [0.262, 6.989, 10.716], [4.459, 3.824, 15.152], [9.441, 2.694, 22.979]]}, "structure_after_r2SCAN": {"cell_angstrom": [10.5, 10.5, 32.0], "elements": "O Si Si O O Si Si O O Si O O O O O O Si Si O O O O O Si O O O O O Si O O Si Si Si O O O O O Si O Si O O Si O Si O O O O O O Si Si Si O Si O Si O O O O O Si Si Si O O O O O O O Hf O O Hf Hf O Hf O Hf O O Hf O O O Hf O O Hf O Hf O O Hf O O O O Hf O O O Hf Hf O O O Hf O Hf O Hf O O O Hf O Hf O Hf O O O Hf O O Hf O O Hf O Hf O O O Hf O O O O O O O O C C C O O O C O O C O C O O C O O C O O C O O C C C O O O O", "tags": "011101101001001000001100111100000101100011010011010001100011010011011000122121121211212112122221111211222212211222212111211221121211122122112122111111111111111111111111111111111111", "positions_angstrom": [[3.617, 1.126, 7.28], [0.267, 0.852, 11.416], [7.945, 0.698, 11.762], [7.986, 0.778, 10.133], [2.63, 7.328, 5.453], [7.046, 5.644, 11.511], [3.107, 1.404, 11.348], [6.095, 4.151, 5.69], [7.262, 6.919, 12.546], [1.507, 3.139, 6.076], [9.418, 0.23, 5.907], [2.303, 8.526, 9.889], [2.141, 4.634, 5.837], [0.182, 6.115, 5.899], [6.088, 2.855, 10.042], [10.441, 2.784, 5.743], [6.279, 2.517, 5.88], [1.749, 6.162, 6.229], [7.219, 9.412, 6.758], [8.988, 1.961, 7.83], [3.455, 10.341, 11.609], [9.424, 1.172, 12.283], [2.459, 2.173, 5.179], [8.832, 9.543, 6.859], [6.358, 4.309, 12.149], [4.558, 8.099, 11.116], [8.433, 7.95, 10.474], [2.053, 8.128, 12.361], [9.32, 8.074, 6.463], [2.61, 7.685, 8.548], [4.846, 8.746, 6.22], [6.202, 2.205, 7.479], [6.778, 5.261, 6.68], [8.208, 8.184, 12.087], [9.443, 6.507, 6.835], [10.506, 1.327, 9.883], [6.784, 1.69, 12.287], [1.699, 2.822, 7.67], [9.465, 6.393, 8.466], [7.808, 2.2, 5.428], [0.502, 8.191, 11.826], [6.04, 6.152, 10.352], [3.26, 8.761, 5.996], [4.606, 5.564, 19.728], [5.09, 1.649, 5.163], [9.194, 1.832, 6.205], [2.946, 1.611, 9.76], [3.106, 8.798, 11.287], [9.324, 9.931, 8.358], [8.518, 5.398, 10.798], [3.969, 6.852, 8.862], [2.619, 8.9, 7.474], [6.53, 4.688, 8.18], [0.39, 9.739, 11.332], [5.842, 2.836, 11.634], [3.077, 2.262, 8.307], [6.088, 8.315, 7.126], [6.265, 6.781, 6.636], [9.32, 6.633, 10.05], [1.604, 1.595, 11.976], [3.602, 1.123, 5.649], [4.274, 2.406, 11.917], [8.343, 5.433, 6.336], [1.749, 6.509, 7.836], [7.628, 9.678, 12.283], [9.687, 8.03, 12.81], [5.746, 3.326, 8.557], [9.189, 0.897, 9.044], [5.183, 7.375, 9.794], [5.972, 8.356, 8.758], [3.092, 10.142, 5.146], [4.138, 3.494, 8.407], [9.289, 9.516, 19.18], [1.292, 7.806, 24.921], [1.34, 9.557, 26.876], [8.973, 4.57, 13.944], [2.706, 9.556, 25.401], [5.173, 9.56, 23.128], [7.689, 9.541, 23.255], [7.955, 2.549, 25.42], [1.046, 7.811, 22.785], [6.544, 0.804, 24.931], [9.016, 2.561, 21.633], [5.153, 2.583, 23.04], [10.547, 4.3, 26.512], [2.422, 7.85, 21.267], [9.399, 9.553, 26.941], [1.124, 4.318, 22.758], [2.654, 4.306, 21.371], [9.066, 4.299, 25.133], [10.157, 0.814, 21.252], [7.955, 6.05, 25.419], [4.142, 9.554, 26.936], [9.401, 6.053, 26.941], [2.706, 2.555, 25.399], [10.402, 9.562, 23.08], [6.314, 7.79, 22.769], [5.245, 3.761, 20.862], [10.432, 6.048, 23.062], [7.958, 9.551, 25.415], [2.427, 9.551, 23.256], [7.693, 0.788, 21.336], [6.585, 2.549, 26.892], [6.539, 4.299, 24.933], [2.705, 6.056, 25.401], [3.821, 7.806, 25.117], [10.248, 4.296, 21.227], [9.07, 7.801, 25.128], [10.545, 7.802, 26.511], [6.381, 4.254, 22.787], [7.696, 6.048, 23.266], [6.541, 7.795, 24.933], [9.4, 2.549, 26.945], [10.547, 0.802, 26.51], [6.586, 6.048, 26.892], [3.738, 9.577, 21.698], [1.29, 4.304, 24.92], [6.308, 0.798, 22.789], [1.348, 1.303, 18.31], [9.695, 10.099, 15.202], [1.342, 2.555, 26.877], [3.701, 2.455, 21.622], [7.714, 2.551, 23.245], [5.288, 4.303, 26.514], [6.584, 9.552, 26.882], [3.661, 6.219, 21.477], [2.447, 6.107, 23.214], [3.823, 0.803, 25.115], [2.422, 0.79, 21.308], [5.288, 7.802, 26.514], [5.194, 5.926, 22.759], [7.769, 4.34, 21.345], [1.03, 0.808, 22.79], [3.819, 4.308, 25.117], [1.341, 6.053, 26.878], [8.965, 9.565, 21.659], [1.294, 0.809, 24.919], [5.29, 0.802, 26.512], [4.909, 0.749, 21.259], [2.441, 2.527, 23.24], [9.072, 0.802, 25.125], [9.006, 6.06, 21.645], [4.143, 2.554, 26.928], [4.142, 6.056, 26.933], [5.57, 8.382, 14.54], [9.261, 4.728, 17.316], [9.333, 7.944, 15.984], [6.198, 9.56, 18.699], [3.911, -0.717, 19.0], [0.722, 8.478, 18.384], [5.058, 9.667, 18.865], [5.014, 7.407, 14.252], [10.269, 8.976, 18.813], [7.347, 1.676, 17.545], [4.602, 7.129, 17.162], [4.912, 7.928, 21.26], [5.695, 6.877, 17.477], [7.703, 7.799, 21.337], [0.609, 5.445, 13.724], [9.516, 9.02, 15.583], [10.169, 7.824, 21.251], [2.257, 1.845, 18.766], [5.838, 4.017, 18.699], [6.19, 4.384, 15.709], [9.191, 5.385, 18.258], [8.629, 2.562, 19.251], [6.802, 6.689, 17.772], [5.261, 4.442, 19.685], [4.449, 6.437, 13.964], [9.14, 6.071, 19.2], [1.834, 6.917, 16.149], [3.18, 2.416, 19.194], [1.623, 5.946, 16.759], [-0.46, 5.009, 13.841], [7.951, 2.124, 18.412], [5.276, 3.669, 15.908], [2.032, 7.893, 15.543], [0.268, 6.984, 10.723], [4.363, 2.945, 16.062], [10.436, 2.575, 23.066]]}, "run_times": ["melt and quench of 2 cells with the learned potential PET-MAD, 64 runs (180 atoms): 2,877 to 6,051 s each on 4 vCPUs (AMD EPYC, Intel Xeon).", "r²SCAN relaxation, 117 runs (180 atoms): 285 to 1,718 s each on 16 vCPUs (AMD EPYC, Intel Xeon).", "HSE06 single point, 3 runs (180 atoms): 545 to 676 s each on 16 vCPUs (AMD EPYC).", "r²SCAN relaxation, 4 runs (180 atoms): 902 to 1,943 s each on 16 vCPUs (AMD EPYC, Intel Xeon)."]}